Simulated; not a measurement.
{"title": "HCl splitting its H–Cl bond, from starts over W and N, on bare tetragonal W₂N(001), of the β-Mo₂N type", "sort": "an etchant's dissociation", "process": "chemical etching, by neutral molecules or atoms in a vacuum, with no ions, light or solvent", "equation": "the surface + HCl(g) → Cl (on 1 W) + H (on 1 W)", "notation": "A star marks an atom that is bound to the rest of the solid, a dot a dangling bond, and (g) one molecule or atom in the gas.", "surface": "bare tetragonal W₂N(001), of the β-Mo₂N type.", "molecules": ["HCl, hydrogen chloride"], "series": [{"series": "A molecule parts over two of the surface's atoms (the proton's relay: none; the surface: bare tetragonal W₂N(001), of the β-Mo₂N type; the atoms to which its halves are drawn: W and N)", "what_changes": "the etchant", "here": "HCl"}, {"series": "A molecule parts over two of the surface's atoms (the etchant: HCl; the proton's relay: none; the atoms to which its halves are drawn: a cation and N)", "what_changes": "the surface and its site", "here": "bare tetragonal W₂N(001), of the β-Mo₂N type; W and N"}], "method": {"slab": "The slab was cut from the bulk crystal, with 4 atomic layers. The lowest 2 are held at the bulk's places. The best arrangements from annealing with the learned potential PET-MAD-S were at most 0.01 eV lower in DFT. For this record DFT relaxed all but the 48 held atoms of the slab's 96 (W₆₄N₃₂), in a periodic cell of 12.10 by 12.10 Å at 90° (1.46 nm²) that is 22.5 Å high.", "dft": "Plane-wave PAW DFT, with a cutoff of 510 eV (around which the plane waves fade out), a 3×3 mesh of k-points centred on Γ, Gaussian smearing of 0.2 eV and a dipole correction. Each gas is one molecule in a box, at the same cutoff. Structures were converged on r²SCAN+rVV10's own forces, to 0.03 eV/Å unless a doubt says otherwise, by our optimiser, in which a learned potential only chooses the next point. Each energy is then a single point with a search for lower electronic states, magnetic ones included. The values in rev-vdW-DF2 and RPBE are such single points on r²SCAN+rVV10's structures, and not those methods' own minima or saddles. RPBE has no dispersion term, so can put a state that dispersion binds, as it does a large adsorbed molecule, far too high.", "search": "Paths were searched with the potential PET-MAD (PET-MAD-S 1.6, learned from r²SCAN without spin), with D3(BJ) added. From 4 choices of reacting atoms it relaxed 111 poses with the bonds half made, tried to climb from 16 of them to saddles, and drove the bonds from 10 other starts, and found 16 paths, repeats included. One of the lowest paths was then tried in DFT. A lower path, or another reaction altogether, may exist. Any barrier between the gas and the path's start wasn't searched for in DFT. Beside those counts, a second search from 33 new starts, with another learned potential, offered DFT two further paths.", "zero_point_terms": "They are harmonic, from the vibrations of 10 atoms at and around the reacting bonds, with all the others held.", "warnings": "The optimiser's points go through the program's interface for dynamics, which can warn of a trajectory's energy whenever the search jumps to an unrelated structure. A real change of electronic state at a given structure shows against its single point, and is then listed as a doubt."}, "known_errors": ["This sort of step hasn't been checked against measurements. Where 17 saddles from the same search were set against experiments, mostly for small molecules on silicon and metals, r²SCAN+rVV10's energy from the gas was off by 0.38 eV on average (70% of their mean size), and too low in 16. In a related check of 14 measured bonds of H, O, Cl and I atoms to metals, r²SCAN+rVV10 overbound by a mean 12% (28% in the four with a halogen), where RPBE erred by 5%.", "In a random 44 steps with a whole barrier, a harder search from another seed moved that by a mean 0.04 eV (3%), and lowered no highest saddle by over 0.05 eV, but in two it found only a barrier 0.3 or 0.5 eV (5 or 48%) higher. Of eight with a partial or stray path, it lowered one by 1.05 eV (75% of those barriers' mean). Of 11 with no barrier, it gave a saddle in one. ", "Energies are electronic ones, extrapolated to no smearing, with no zero-point, thermal or entropy terms and no spin–orbit coupling. They hold for this slab and coverage, and the slab's size wasn't varied for this case."], "doubts": ["This ordered crystal is a model of the cubic phase, whose N atoms are disordered."], "reacting_bonds": {"mechanism_searched": "The molecule's Cl is drawn towards W, but may end elsewhere. Its H is drawn towards N, but may end elsewhere.", "site_and_mechanism": "over two bonded atoms", "bonds_to_break": ["Cl97–H98"], "pairs_that_the_search_drew_together": ["W89–Cl97", "N85–H98"]}, "outcome": "No barrier was found along this path. DFT followed it downhill to the reacted state. It starts 0.24 eV below the reactants apart, with the gas's nearest atom 2.9 Å from one of the surface's. Off the path, one of the potential's adsorbed complexes fell in DFT to Cl (on 2 W) + H (on 1 W), for a lower reaction energy, of -2.95 eV in r²SCAN+rVV10, which includes any change in the surface's own bonds.", "values": [{"quantity": "barrier from the path's start to its end", "definition": "No saddle was found, in r²SCAN+rVV10. The other methods didn't test that.", "eV": {"r²SCAN+rVV10": 0.0}}, {"quantity": "reaction energy", "definition": "The energy of the path's end less that of the reactants apart. It's negative where the step releases energy. The product is the minimum in which this path ends, and may not be the lowest.", "eV": {"r²SCAN+rVV10": -2.85, "rev-vdW-DF2": -2.45, "RPBE": -1.98}, "agreement": "The slab's 2 methods with dispersion agree on the sign, and span 0.40 eV, or 14% of r²SCAN+rVV10's value. RPBE, without dispersion, has the same sign as r²SCAN+rVV10.", "zero_point_term_to_add_eV": {"r²SCAN+rVV10": 0.06}}], "notes": ["In rev-vdW-DF2 the atoms' moments differ much from r²SCAN+rVV10's in the surface before the step and the path's end.", "In RPBE the atoms' moments differ much from r²SCAN+rVV10's in the surface before the step and the path's end."], "states": {"about": "All of these are r²SCAN+rVV10's, unless a key names another method. An atom's number is its place in the cell, and a bonded neighbour is any atom within about 1.3 times the sum of the covalent radii, which at a saddle can be a mere contact. Energies count from the surface before the step, with any arriving gas far away. Stiff vibrations are the harmonic ones above 1300 cm⁻¹, of the atoms around the reacting bonds alone. Atoms' moments are Hirshfeld's. Where a molecule has no bound empty level, its LUMO is a state of its box. A d band's centre is taken from 10 eV below the Fermi level to 5 eV above. The dipole is the whole cell's, and is positive where its positive end is on top.", "in_order": [{"state": "the surface before the step", "is": "a minimum", "bonded_neighbours_Å": {"N85": "W89 2.15, W90 2.15, W76 2.17, W73 2.17, W52 2.21", "W89": "N60 2.01, N85 2.15, N84 2.16"}, "bader_charges_e": {"N85": -1.61, "W89": 1.0}, "moments_muB": {"cell": 0.0, "N85": 0.0, "W89": 0.01}, "work_function_eV": 3.89, "d_band_centres_from_the_fermi_level_eV": {"W89": -0.7}, "cell's_moment_by_method_muB": {"r²SCAN+rVV10": 0.0, "rev-vdW-DF2": 0.0, "RPBE": 0.0}, "dipole_e_Å": 0.44}, {"state": "the arriving gas", "is": "a molecule of HCl", "lengths_Å": {"Cl97–H98": 1.28}, "stiff_vibrations_per_cm": [2972], "bonded_neighbours_Å": {"Cl97": "H98 1.28", "H98": "Cl97 1.28"}, "bader_charges_e": {"Cl97": -0.29, "H98": 0.29}, "homo_lumo_gap_eV": {"r²SCAN+rVV10": 7.77}}, {"state": "the path's start", "is": "no minimum, but the point from which DFT's free relaxation began, as the potential's search placed it", "energy_eV": -0.24, "lengths_Å": {"Cl97–H98": 1.28, "W89–Cl97": 3.86, "N85–H98": 2.87}}, {"state": "the path's end", "is": "a minimum", "energy_eV": -2.85, "lengths_Å": {"Cl97–H98": 3.45, "W89–Cl97": 2.35, "N85–H98": 2.61}, "stiff_vibrations_per_cm": [1868], "bonded_neighbours_Å": {"N85": "W76 2.12, W52 2.13, W73 2.14, W90 2.21, W89 2.23", "W89": "N60 2.12, N84 2.13, N85 2.23, Cl97 2.35", "Cl97": "W89 2.35", "H98": "W73 1.73"}, "bader_charges_e": {"N85": -1.57, "W89": 1.27, "Cl97": -0.63, "H98": -0.38, "sum over the atoms from the gas": -1.01}, "moments_muB": {"cell": -0.02, "N85": 0.0, "W89": 0.01, "Cl97": 0.0, "H98": 0.0}, "work_function_eV": 4.27, "dipole_e_Å": 0.13, "other_bonds_since_the_reactants": "W73–H98 formed"}]}, "structures": {"about": "Positions in Å of the reacting groups and the atoms that hold them, with the vacuum along +z. The minima and saddles are r²SCAN+rVV10's. The slab is periodic in its plane, so two bonded atoms may be printed a cell apart.", "the path's start": "W52 6.05 0.00 10.14; N60 4.54 -1.51 10.08; W73 4.54 1.52 11.98; W76 7.56 -1.51 11.98; N84 3.02 -3.02 12.35; N85 6.05 0.01 12.36; W89 4.54 -1.51 12.09; W90 7.56 1.52 12.09; Cl97 5.32 -1.06 15.85; H98 6.03 -0.19 15.22", "the path's end": "W52 6.05 -0.01 10.06; N60 4.55 -1.50 10.05; W73 4.57 1.52 12.00; W76 7.57 -1.47 11.96; N84 2.97 -3.07 12.32; N85 6.06 0.00 12.18; W89 4.52 -1.61 12.16; W90 7.64 1.54 12.07; Cl97 4.90 -1.85 14.47; H98 4.59 1.51 13.72"}, "run_times": ["search for the step's paths with the learned potential PET-MAD and D3(BJ) (98 atoms): 699 s on 16 vCPUs (AMD EPYC).", "starts for a second search with the learned potential PET-MAD and D3(BJ) (98 atoms): 180 s on 8 vCPUs (Intel Xeon).", "searches for saddles and their ends with a learned potential, and not DFT (98 atoms): 34 s on one shared H100.", "single points on a second search's paths with the learned potential PET-MAD and D3(BJ) (98 atoms): 142 s on 4 vCPUs (AMD EPYC).", "r²SCAN+rVV10 relaxation, with the learned potential PET-MAD choosing the steps (96 atoms): 305 s on 16 vCPUs (Intel Xeon 6975P-C).", "r²SCAN+rVV10 single point, with a search for lower electronic states (96 atoms): 2,916 s on 16 vCPUs (AMD EPYC).", "r²SCAN+rVV10 relaxation of a molecule in the DFT code, with the learned potential PET-MAD choosing the steps (2 atoms): 11 s on 8 vCPUs (AMD EPYC).", "r²SCAN+rVV10 single point of a molecule in the DFT code, with a search for lower electronic states (2 atoms): 14 s on 8 vCPUs (AMD EPYC).", "r²SCAN+rVV10 search for saddles and their ends in the DFT code, with the learned potential PET-MAD choosing the steps (98 atoms): 5,115 s on 32 vCPUs (AMD EPYC).", "r²SCAN+rVV10 single point, with a search for lower electronic states, 4 runs (98 atoms): 1,992 to 4,189 s each on 32 vCPUs (Intel Xeon).", "r²SCAN+rVV10 relaxation, with the learned potential PET-MAD choosing the steps, 2 runs (98 atoms): 3,617 to 4,031 s each on 32 vCPUs (AMD EPYC).", "rev-vdW-DF2 single point of a molecule in the DFT code, with a search for lower electronic states (2 atoms): 8 s on 8 vCPUs (AMD EPYC).", "RPBE single point of a molecule in the DFT code, with a search for lower electronic states (2 atoms): 5 s on 8 vCPUs (AMD EPYC).", "rev-vdW-DF2 single point, with a search for lower electronic states, 2 runs (96 to 98 atoms): 239 to 1,423 s each on 32 vCPUs (AMD EPYC, Intel Xeon).", "RPBE single point, with a search for lower electronic states, 2 runs (96 to 98 atoms): 340 to 509 s each on 32 vCPUs (AMD EPYC, Intel Xeon).", "r²SCAN+rVV10 force constants by finite differences in the DFT code (98 atoms): 4,123 s on 32 vCPUs (Intel Xeon).", "r²SCAN+rVV10 force constants by finite differences in the DFT code (2 atoms): 21 s on 8 vCPUs (AMD EPYC).", "r²SCAN+rVV10 force constants by finite differences in the DFT code (96 atoms): 4,318 s on 16 vCPUs (Intel Xeon Platinum 8488C)."]}